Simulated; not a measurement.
{"film": "amorphous InGaZnO₄ of low density (5.24 g/cm³)", "defect": "one added H", "method": "Plane-wave PAW DFT in VASP 6.6.1, with the potentials In_d, Ga_d_GW, Zn, O and H, at 450 eV, in a periodic amorphous cell of about 72 metal atoms, made self-consistent at the one k-point (¼, ¼, ¼). Each run begins with a rough one in PBEsol, which in a charged cell gives a BRMIX warning, as it starts from neutral atoms. Every run is a single point at a structure that r²SCAN relaxed in our DFT code, in a cell that a learned potential had quenched. A defect's structure is a minimum from a search about one site. It needn't be the lowest there, nor its charge the stable one. The cell has one defect for about 100 O, and a uniform background cancels any charge. Its O are matched to the perfect film's by the least movement, which also names any vacant site, and a distance from the defect is from the nearest of that site and its H. The O K edge is the absorption of X-rays by one O's 1s electron, in the dipole approximation, as the mean of three polarisations. The cell is made self-consistent, without spin, with a whole 1s electron or half of one taken from that O and from the cell, in the meta-GGA r²SCAN or LAK. With that density held, the empty levels are found at four special k-points. A line's energy is its level, plus the cost in total energy of the whole hole in the same functional, plus one constant for each method, which puts crystalline ZnO's highest peak at 537.6 eV, the median of seven published spectra, which span 1.1 eV. Lines are Gaussians, 1 eV wide at half height, and there are no vibrations or excitations of a second electron. Everything is for 528 to 548 eV. The edge is where the cross-section first reaches 0.25 Mb, the mean energy is weighted by it, and a peak is a maximum that stands out by 3% of the highest. An initial-state shift is the depth of r²SCAN's 1s level with no hole, less the mean in the perfect cell. For that, the levels of the half of the atoms that lie furthest from the defect are aligned with the perfect cell's. The O is the hydroxyl's, or at a vacancy the one within 4 Å whose level the vacancy changes most, up or down. It's compared with the O at the same site of the perfect film. A film's spectrum would be the mean over all its O. The initial-state shifts aren't corrected for the charged defect's periodic images or background. In, Ga and Zn count as bonded to O within 2.65, 2.35 and 2.5 Å, and to H within 2.45, 2.2 and 2.25, and H to O within 1.3.", "film's_making": "The film is modelled by 8 cubic, periodic and stoichiometric cells of 168 atoms, with no surface and no hydrogen of their own. A learned potential cooled each from a melt, at 10 K/ps from 1,900 to 700 K, in a swollen box that it then released, which left it less dense, with wider voids. r²SCAN relaxed the cells to zero pressure, though a cube keeps a shear stress of about 1 GPa, and aged them: it put a vacancy (neutral, and +2) or a proton at each O, or a hydride beside each metal atom, relaxed, undid that and relaxed again, and kept any form that was over 0.04 eV lower with no O–O or metal–metal bond. A wider search can still find lower ones. A sputtered or ALD film isn't made so, and its structure may differ.", "known_errors": "At three sites in r²SCAN with a whole hole, a 3×3×3 mesh in place of the four k-points changed the cross-section by 1% on average, and moved the edge and peaks by at most 0.1 eV, though a faint peak can come or go. No larger cell was tried, and no second code has repeated a spectrum.", "lab_check": "Six measured peaks of crystalline β-Ga₂O₃, In₂O₃ and Mg(OH)₂ were compared with our nearest ones. On the scale that we had fixed beforehand, from the highest peaks of ZnO and MgO, r²SCAN's with a whole hole were 1.0 eV off on average, or 30% of the peaks' spacing, which misses our bar of 15%. That matched different peaks of MgO, so after seeing the spectra we set the scale here on ZnO alone. On it the miss is 0.5 eV (15%) with a whole hole in either functional, which is no fresh test. Half a hole does as well on the oxides, but gives no separate first peak in the hydroxide. The heights weren't checked, and we found no measured spectrum of a film like these or of a defect.", "series": "O K edges: added H atoms in amorphous InGaZnO₄ of low density (5.24 g/cm³)", "cell": {"name": "cell 8, site 117", "atoms_with_no_defect": "In24 Ga24 Zn24 O96", "side_Å": 13.34, "film's_density_g/cm³": 5.24}, "charge": "+1", "hydrogen_is": "a hydroxyl", "atoms_within_4_Å_of_the_defect_or_described_below,_by_their_numbers_in_this_cell,_xyz_in_Å": "H 168: 0.00 0.00 0.00; O 135: -0.54 -0.41 -0.69; Zn 62: 0.52 -1.04 -2.39; Zn 67: -1.98 0.58 -1.74; Zn 65: -1.94 -1.88 -0.20; O 130: 2.01 -0.35 2.04; O 157: -0.77 -0.98 2.95; O 107: -2.52 1.33 1.48; Zn 58: -2.46 -0.29 2.45; O 117: 2.00 -0.08 -2.91; O 133: -1.13 -3.17 1.07; O 154: -2.55 -1.46 -2.02; O 142: -1.14 1.57 -3.10; O 77: -0.34 -2.71 -2.61; In 21: 0.81 0.09 3.75; O 149: -3.55 -1.24 0.95; In 1: -1.42 2.92 2.13; O 120: 0.61 3.16 2.18; Ga 31: 3.05 1.19 2.19; Ga 24: -0.50 -2.77 2.76; O 86: 1.02 3.16 -2.15; Zn 59: 1.81 1.75 -3.07", "about_this_form": ["A wider search in r²SCAN has since found a lower form at this site and charge."], "O": "atom 135", "is": "a hydroxyl's O", "neighbours_(and_how_many_O_each_metal_has)": "Zn at 2.03 Å (4 O), Zn at 2.08 Å (4 O), Zn at 2.10 Å (4 O); H at 0.966 Å", "from_the_defect_Å": 0.97, "in_the_perfect_film": "Zn at 1.87 Å (3 O), Zn at 1.92 Å (4 O), Zn at 1.92 Å (4 O)", "moved_from_there_Å": 0.28, "initial-state_shift_in_r²SCAN_eV": 1.05, "of_which_the_change_from_the_perfect_film_eV": 1.72, "absorption_in_the_perfect_film": {"cross-section_in_Mb_at_every_0.5_eV_from_528_eV": {"r²SCAN, whole hole": "0.00 0.00 0.00 0.00 0.03 0.09 0.19 0.35 0.61 0.79 0.80 0.83 0.92 0.91 0.76 0.63 0.58 0.56 0.59 0.62 0.60 0.59 0.62 0.61 0.57 0.50 0.45 0.44 0.41 0.39 0.37 0.34 0.36 0.38 0.38 0.39 0.38 0.37 0.36 0.35 0.35", "r²SCAN, half a hole": "0.00 0.00 0.00 0.02 0.06 0.12 0.21 0.36 0.53 0.63 0.72 0.87 1.06 1.03 0.88 0.79 0.74 0.70 0.73 0.75 0.73 0.75 0.76 0.75 0.69 0.64 0.61 0.55 0.51 0.46 0.41 0.42 0.45 0.46 0.45 0.44 0.42 0.41 0.39 0.38 0.38", "LAK, whole hole": "0.00 0.00 0.00 0.01 0.04 0.11 0.23 0.45 0.70 0.76 0.73 0.78 0.87 0.84 0.73 0.64 0.58 0.55 0.56 0.58 0.57 0.59 0.63 0.60 0.54 0.46 0.41 0.39 0.39 0.38 0.35 0.34 0.36 0.37 0.37 0.37 0.36 0.35 0.34 0.34 0.35"}, "peaks_in_eV_(and_Mb)": {"r²SCAN, whole hole": "534.2 (0.94), 537.5 (0.63), 539.1 (0.63), 545.6 (0.39)", "r²SCAN, half a hole": "534.2 (1.08), 539.0 (0.76), 544.2 (0.46)", "LAK, whole hole": "532.4 (0.76), 534.1 (0.88), 539.0 (0.63), 544.6 (0.37)"}, "edge_eV": {"r²SCAN, whole hole": 531.22, "r²SCAN, half a hole": 531.15, "LAK, whole hole": 531.06}, "mean_energy_eV": {"r²SCAN, whole hole": 538.28, "r²SCAN, half a hole": 538.47, "LAK, whole hole": 538.17}}, "absorption_with_the_defect": {"cross-section_in_Mb_at_every_0.5_eV_from_528_eV": {"r²SCAN, whole hole": "0.00 0.00 0.00 0.00 0.00 0.00 0.00 0.00 0.00 0.03 0.09 0.19 0.38 0.78 1.17 1.44 1.64 1.71 1.36 0.87 0.63 0.60 0.59 0.55 0.50 0.43 0.42 0.48 0.52 0.50 0.46 0.44 0.47 0.49 0.49 0.47 0.46 0.48 0.47 0.44 0.43", "r²SCAN, half a hole": "0.00 0.00 0.00 0.00 0.00 0.00 0.00 0.00 0.01 0.02 0.06 0.12 0.23 0.39 0.53 0.71 1.03 1.50 1.70 1.32 1.00 0.96 0.93 0.86 0.72 0.60 0.59 0.64 0.64 0.60 0.58 0.56 0.55 0.55 0.53 0.52 0.56 0.58 0.54 0.54 0.54", "LAK, whole hole": "0.00 0.00 0.00 0.00 0.00 0.00 0.00 0.00 0.01 0.06 0.16 0.28 0.54 0.95 1.23 1.37 1.49 1.51 1.20 0.80 0.62 0.59 0.55 0.49 0.46 0.42 0.42 0.48 0.50 0.47 0.43 0.44 0.47 0.50 0.48 0.45 0.44 0.46 0.46 0.43 0.43"}, "peaks_in_eV_(and_Mb)": {"r²SCAN, whole hole": "536.4 (1.73), 542.1 (0.53), 544.7 (0.50)", "r²SCAN, half a hole": "536.9 (1.72), 541.7 (0.65)", "LAK, whole hole": "536.3 (1.53), 541.9 (0.50), 544.5 (0.50)"}, "edge_eV": {"r²SCAN, whole hole": 533.71, "r²SCAN, half a hole": 534.07, "LAK, whole hole": 533.4}, "mean_energy_eV": {"r²SCAN, whole hole": 539.35, "r²SCAN, half a hole": 540.11, "LAK, whole hole": 539.24}}, "change_from_the_perfect_film_eV": {"edge": {"r²SCAN, whole hole": 2.49, "r²SCAN, half a hole": 2.92, "LAK, whole hole": 2.34}, "mean energy": {"r²SCAN, whole hole": 1.07, "r²SCAN, half a hole": 1.64, "LAK, whole hole": 1.06}}, "run_times": ["r²SCAN ground state, with core levels and field gradients, in VASP, 2 runs (168 to 169 atoms): 573 to 605 s each on 16 vCPUs (AMD EPYC, Intel Xeon).", "r²SCAN single point with a core hole, and its absorption at that density, in VASP, 2 runs (168 to 169 atoms): 2,459 to 2,989 s each on 16 vCPUs (AMD EPYC).", "r²SCAN single point with half a core hole, and its absorption at that density, in VASP, 2 runs (168 to 169 atoms): 2,524 to 3,061 s each on 16 vCPUs (AMD EPYC, Intel Xeon).", "LAK single point with a core hole, and its absorption at that density, in VASP, 2 runs (168 to 169 atoms): 2,311 to 2,604 s each on 16 vCPUs (AMD EPYC).", "LAK ground state, with core levels and field gradients, in VASP, 2 runs (168 to 169 atoms): 769 to 772 s each on 16 vCPUs (AMD EPYC, Intel Xeon)."]}